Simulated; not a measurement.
{"material": "amorphous Ti₀.₆La₀.₄O₁.₃₁N₀.₃₃ on 4H-SiC", "family": "amorphous insulators on GaN and silicon carbide", "design": {"channel": "4H-SiC", "host": "Ti", "guest": "La", "share": 0.4, "nitrogen": 0.2}, "what": "one cell of amorphous Ti₀.₆La₀.₄O₁.₃₁N₀.₃₃", "formula": "La15Ti23N13O49", "method": "Quenched from the melt with the learned potential PET-MAD, which also gave the vibrations, and relaxed with its cell in r²SCAN (our DFT code). The gap with vibrations is from one snapshot, so its difference from the gap at rest is noisy. A gap is at Γ. It passes over one filled level for every 20 anions, and up to as many empty ones that are spread over fewer than ten atoms. The optical permittivity is from r²SCAN in VASP.", "check_against_measurements": {"summary": "Barriers for holes were compared with 18 photoemission values from three groups, mostly of simple oxides on GaN. A change of insulator within one group's values was 0.63 eV off, against 1.03 eV for predicting no change, but among the metal oxides alone it was hardly better than predicting no change. Barriers for electrons failed the same check (1.6 eV off, no better than no change), and oxynitrides, the interface's own dipole and the other properties are unchecked.", "properties": {"barrier for holes": {"bar": "missed, with an error in a change of 0.63 eV, where 0.5 was allowed and predicting no change gives 1.03", "least_change_taken_as_resolved": "0.65 eV"}}, "failed": {"barrier for electrons": "an error in a change of 1.63 eV, against a bar of 0.50 and 1.60 for predicting no change"}}, "known_limit": "Against 12 measured cases on GaN and SiC, ten of this method's conduction edges were within about 0.8 eV, as often high as low. MgO's was about 3 eV too low, and that of an oxide of Al and Ti 1.5 eV too high. So a change in the barrier for electrons between insulators was no better than predicting none.", "caveats": ["By our own rule, a cell is partly crystallised if its cations' strongest Bragg peak is over half a perfect crystal's. Glassy ones have 0.15 to 0.4 of it, and some lie between.", "The hybrid's gaps of these glasses can miss those of real films by about 2 eV either way. Silica's is 9.9 eV against a measured 8.9 (Afanas'ev and Stesmans, 2000), and MgO's barriers on GaN are 2.3 eV for holes and 0.1 for electrons, against a measured 1.2 and 2.8 (Supardan and colleagues, 2019)."], "quench_ps": 14.1, "partly_crystallised": false, "density_g_cm3": 4.819, "optical_permittivity_zz": 5.076, "gap_ev": {"r2scan": 2.831, "hse06": 3.8, "dielectric_dependent_pbe0": 4.108, "dielectric_dependent_pbe0_with_vibrations": 4.012}, "cations": {"La": {"anions_around": 7.467, "median_bond_angstrom": 2.524}, "Ti": {"anions_around": 5.043, "median_bond_angstrom": 1.926}}, "largest_force_left_ev_angstrom": 0.03, "structure_from_learned_potential": {"lattice_angstrom": [[11.249, 0.0, 0.0], [0.0, 11.249, 0.0], [0.0, 0.0, 11.249]], "sites_fractional": [["La", 0.0641, 0.3459, 0.5967], ["O", 0.693, 0.6011, 0.1944], ["N", 0.5614, 0.9793, 0.3267], ["Ti", 0.721, 0.936, 0.3097], ["La", 0.0944, 0.901, 0.86], ["Ti", 0.3515, 0.6829, 0.991], ["Ti", 0.8902, 0.843, 0.1307], ["Ti", 0.4056, 0.9798, 0.4283], ["O", 0.5149, 0.7682, 0.9956], ["N", 0.6903, 0.7814, 0.373], ["O", 0.4153, 0.2228, 0.8817], ["Ti", 0.3483, 0.8082, 0.624], ["N", 0.72, 0.7005, 0.8497], ["O", 0.8816, 0.8657, 0.9576], ["N", 0.4288, 0.8056, 0.4706], ["Ti", 0.3107, 0.4703, 0.1194], ["Ti", 0.4681, 0.2523, 0.046], ["N", 0.23, 0.5679, 0.0182], ["La", 0.8015, 0.0834, 0.8987], ["Ti", 0.5365, 0.1486, 0.2678], ["O", 0.7972, 0.0042, 0.4508], ["O", 0.5767, 0.3401, 0.4952], ["O", 0.836, 0.382, 0.1978], ["O", 0.2309, 0.4913, 0.2599], ["Ti", 0.875, 0.6993, 0.9192], ["La", 0.4228, 0.0361, 0.7903], ["O", 0.5136, 0.6037, 0.3712], ["O", 0.8775, 0.9908, 0.219], ["Ti", 0.581, 0.7409, 0.497], ["La", 0.3089, 0.9697, 0.1116], ["La", 0.319, 0.5676, 0.4407], ["O", 0.8773, 0.4208, 0.6719], ["Ti", 0.8409, 0.8994, 0.5764], ["O", 0.8996, 0.2194, 0.5139], ["La", 0.1694, 0.2302, 0.9211], ["La", 0.6273, 0.5373, 0.9842], ["O", 0.9119, 0.276, 0.8791], ["La", 0.1841, 0.5805, 0.7878], ["O", 0.6924, 0.8223, 0.6009], ["N", 0.7046, 0.2305, 0.7656], ["La", 0.2343, 0.2227, 0.3172], ["N", 0.1751, 0.8173, 0.643], ["O", 0.1507, 0.3757, 0.7689], ["O", 0.3469, 0.6294, 0.644], ["O", 0.9996, 0.1738, 0.2879], ["Ti", 0.0817, 0.7279, 0.5358], ["Ti", 0.4376, 0.2876, 0.5476], ["O", 0.4504, 0.5575, 0.1139], ["O", 0.4894, 0.3098, 0.2222], ["N", 0.1305, 0.1505, 0.4905], ["O", 0.9282, 0.6783, 0.0732], ["O", 0.6206, 0.9663, 0.8674], ["Ti", 0.7977, 0.3698, 0.8015], ["O", 0.0588, 0.3643, 0.0547], ["O", 0.018, 0.0714, 0.9598], ["Ti", 0.165, 0.0068, 0.5888], ["La", 0.5277, 0.7446, 0.2147], ["O", 0.2875, 0.9969, 0.3249], ["O", 0.5832, 0.6104, 0.5968], ["O", 0.4289, 0.1616, 0.4104], ["O", 0.8453, 0.9966, 0.6982], ["N", 0.4873, 0.1015, 0.1176], ["O", 0.2969, 0.357, 0.4841], ["O", 0.9317, 0.7519, 0.2793], ["O", 0.7921, 0.5548, 0.4198], ["O", 0.7271, 0.8431, 0.1587], ["Ti", 0.4916, 0.538, 0.7186], ["O", 0.428, 0.3914, 0.6899], ["La", 0.6345, 0.4336, 0.3131], ["La", 0.7043, 0.1685, 0.5628], ["O", 0.9193, 0.7499, 0.5704], ["La", 0.1176, 0.6779, 0.19], ["N", 0.8679, 0.1843, 0.0871], ["Ti", 0.8448, 0.226, 0.2371], ["O", 0.134, 0.0684, 0.729], ["O", 0.1633, 0.7103, 0.396], ["O", 0.2645, 0.021, 0.923], ["Ti", 0.9085, 0.3556, 0.0338], ["O", 0.9939, 0.6859, 0.8156], ["O", 0.0144, 0.9499, 0.5118], ["Ti", 0.7946, 0.667, 0.3078], ["O", 0.3182, 0.7621, 0.144], ["O", 0.6948, 0.1978, 0.3086], ["O", 0.3087, 0.3143, 0.0701], ["N", 0.3369, 0.9845, 0.5873], ["Ti", 0.0143, 0.0683, 0.1242], ["O", 0.1668, 0.1249, 0.1368], ["N", 0.5985, 0.3256, 0.9741], ["La", 0.7877, 0.607, 0.6434], ["O", 0.064, 0.8983, 0.1175], ["O", 0.4353, 0.5831, 0.8659], ["Ti", 0.5929, 0.8102, 0.8551], ["O", 0.2571, 0.7688, 0.8946], ["O", 0.8331, 0.4823, 0.9384], ["N", 0.636, 0.4612, 0.7767], ["Ti", 0.9828, 0.1013, 0.441], ["O", 0.4997, 0.1763, 0.6513], ["O", 0.4662, 0.824, 0.7429], ["Ti", 0.5565, 0.3045, 0.8074], ["O", 0.102, 0.5705, 0.5837]]}, "structure_after_r2scan": {"lattice_angstrom": [[10.932, 0.035, -0.187], [0.035, 11.469, -0.244], [-0.187, -0.244, 11.416]], "sites_fractional": [["La", 0.073, 0.3321, 0.5903], ["O", 0.7157, 0.6163, 0.2119], ["N", 0.5519, 0.993, 0.3255], ["Ti", 0.7127, 0.9529, 0.3463], ["La", 0.1026, 0.9071, 0.8306], ["Ti", 0.3511, 0.6821, 0.9952], ["Ti", 0.8909, 0.8375, 0.1397], ["Ti", 0.4003, 0.976, 0.4196], ["O", 0.5037, 0.7921, 0.0093], ["N", 0.6961, 0.7905, 0.3883], ["O", 0.4138, 0.2214, 0.8749], ["Ti", 0.3441, 0.81, 0.6152], ["N", 0.7125, 0.702, 0.8612], ["O", 0.8813, 0.8808, 0.9703], ["N", 0.4402, 0.8035, 0.4733], ["Ti", 0.3298, 0.4701, 0.1158], ["Ti", 0.4657, 0.253, 0.0401], ["N", 0.2373, 0.5604, 0.0182], ["La", 0.805, 0.0684, 0.8898], ["Ti", 0.5251, 0.1611, 0.269], ["O", 0.7445, 0.0081, 0.5124], ["O", 0.5487, 0.3568, 0.479], ["O", 0.8315, 0.3608, 0.1945], ["O", 0.2447, 0.4862, 0.2524], ["Ti", 0.8733, 0.7304, 0.9121], ["La", 0.4371, 0.0422, 0.7683], ["O", 0.5267, 0.6072, 0.3725], ["O", 0.8472, 0.0457, 0.307], ["Ti", 0.5885, 0.7292, 0.5027], ["La", 0.3353, 0.9638, 0.0919], ["La", 0.3375, 0.5584, 0.4451], ["O", 0.8627, 0.3893, 0.6664], ["Ti", 0.8389, 0.8938, 0.5876], ["O", 0.906, 0.2225, 0.4866], ["La", 0.171, 0.2271, 0.9033], ["La", 0.6474, 0.5412, 0.9896], ["O", 0.9155, 0.2538, 0.8804], ["La", 0.1815, 0.5802, 0.7842], ["O", 0.7065, 0.7972, 0.6201], ["N", 0.6933, 0.2244, 0.7716], ["La", 0.2232, 0.2566, 0.2844], ["N", 0.1656, 0.8165, 0.6338], ["O", 0.1448, 0.3792, 0.7704], ["O", 0.3408, 0.6299, 0.6407], ["O", 0.0137, 0.1835, 0.2675], ["Ti", 0.0803, 0.7091, 0.533], ["Ti", 0.4202, 0.2872, 0.5336], ["O", 0.4695, 0.5639, 0.1155], ["O", 0.4708, 0.3187, 0.2191], ["N", 0.1431, 0.1427, 0.4711], ["O", 0.9253, 0.6885, 0.0601], ["O", 0.6162, 0.9572, 0.8666], ["Ti", 0.8022, 0.3551, 0.8067], ["O", 0.0595, 0.3207, 0.072], ["O", 0.0342, 0.0652, 0.9529], ["Ti", 0.1592, 0.0185, 0.5759], ["La", 0.5363, 0.7507, 0.225], ["O", 0.2946, 0.9519, 0.3081], ["O", 0.5871, 0.6003, 0.6023], ["O", 0.4024, 0.1678, 0.3931], ["O", 0.8896, 0.9474, 0.7285], ["N", 0.495, 0.1109, 0.1151], ["O", 0.2725, 0.3634, 0.4829], ["O", 0.9428, 0.7467, 0.2746], ["O", 0.7916, 0.5522, 0.4327], ["O", 0.7387, 0.8717, 0.1829], ["Ti", 0.4991, 0.5375, 0.7214], ["O", 0.4242, 0.3958, 0.6919], ["La", 0.6409, 0.4397, 0.3005], ["La", 0.7081, 0.2139, 0.5555], ["O", 0.9153, 0.7465, 0.529], ["La", 0.1308, 0.6699, 0.1933], ["N", 0.8575, 0.1568, 0.0859], ["Ti", 0.8373, 0.204, 0.2369], ["O", 0.1382, 0.0941, 0.7142], ["O", 0.169, 0.6825, 0.4005], ["O", 0.2817, 0.011, 0.9025], ["Ti", 0.9042, 0.326, 0.0408], ["O", 0.9787, 0.6887, 0.7982], ["O", 0.9954, 0.9679, 0.5085], ["Ti", 0.8087, 0.6757, 0.3391], ["O", 0.3163, 0.7585, 0.1458], ["O", 0.6808, 0.2201, 0.3157], ["O", 0.3059, 0.3206, 0.0552], ["N", 0.3315, 0.9785, 0.579], ["Ti", 0.0317, 0.0826, 0.113], ["O", 0.1958, 0.1179, 0.1289], ["N", 0.5887, 0.3393, 0.9796], ["La", 0.809, 0.5988, 0.6468], ["O", 0.0333, 0.9294, 0.1547], ["O", 0.4503, 0.6071, 0.8654], ["Ti", 0.5757, 0.8059, 0.8646], ["O", 0.2409, 0.7623, 0.908], ["O", 0.8393, 0.4514, 0.9496], ["N", 0.6414, 0.4571, 0.7844], ["Ti", 0.9855, 0.0997, 0.4175], ["O", 0.4954, 0.1823, 0.6264], ["O", 0.4512, 0.8282, 0.7446], ["Ti", 0.5511, 0.3118, 0.8115], ["O", 0.0748, 0.5615, 0.5932]]}, "run_times": ["r²SCAN and HSE06 on the channel's crystal in our DFT code (8 atoms): 8 s on 16 vCPUs (Intel Xeon).", "melt, quench and vibrations of the glass with PET-MAD, 6 runs (100 atoms): 874 to 1,607 s each on 4 vCPUs (Intel Xeon).", "r²SCAN relaxation of the glass in our DFT code, 6 runs (100 atoms): 153 to 764 s each on 16 vCPUs (AMD EPYC, Intel Xeon).", "levels of the glass in our DFT code, once with HSE06 and twice with dielectric-dependent PBE0, 6 runs (100 atoms): 286 to 585 s each on 16 vCPUs (AMD EPYC, Intel Xeon).", "melt and quench of the insulator on the channel with PET-MAD, 10 runs (271 atoms): 593 to 1,262 s each on 16 vCPUs (AMD EPYC, Intel Xeon).", "r²SCAN relaxation of the stack in our DFT code, 10 runs (367 atoms): 201 to 1,029 s each on 16 vCPUs (AMD EPYC, Intel Xeon)."]}